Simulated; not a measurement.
{"formula": "La2Ga5Al3", "space_group": "Ibam", "property": "orbital make-up of the electronic states", "method": {"name": "r²SCAN, with Löwdin's projections of the states", "program": "our DFT code", "known_error": "In our tests on 61 crystals, our DFT code and VASP agreed within 0.05 eV on a centre and 1 point on a share nine times in ten, but another choice of orbitals often changes a share by 10 to 60% of itself, and typically moves a centre by 0.1 eV, or by 0.3 for an early metal's d and 0.7 for a metal's p."}, "notes": ["Our DFT code projects the states on free atoms' orbitals, made orthogonal by Löwdin's method, and our own script averages over energy, so counts and shares are approximate.", "A shell's centre is the mean energy of the middle 80% of its filled states, over all its element's atoms, and its marks are the means around their 10% and 90% points. Its count includes its share of the bonds, so a formally empty shell has one too.", "Energies are from the Fermi level, and states are counted down to −12 eV, or −17 for La 5d, Ga 4s, Ga 4p and Al 3p. A shell may have gaps between its marks, so its centre is a mean and needn't be a level. Weight in a distant band can pull a mark far out, and the centre too.", "Densities of states are of both spins, and are converged to about 5%, except beside narrow peaks and in dips. Those at the Fermi level are averaged over about 0.1 eV, so beside a steep edge they take in its tail.", "The rest of the states lies in shells that aren't named, such as most elements' outer s, or in no orbital, as between the atoms. Most metals' empty p shells aren't projected on, so their neighbours' counts and shares take in part of that weight.", "The d shell of La is wide enough to take in part of the neighbours' states, so its weight in the filled states and at the Fermi level can be too high.", "The f shell of La is empty in the free atom, so its count is mixed in from other states, and its weight in the filled states and at the Fermi level depends much on the projection."], "structure": {"cell": {"a": 10.337, "b": 12.652, "c": 6.31}, "sites": [["La", "8j", 0.2398, 0.1257, 0], ["Ga", "4a", 0, 0, 0.25], ["Ga", "8g", 0, 0.2665, 0.25], ["Ga", "8j", 0.1409, 0.3838, 0], ["Al", "4b", 0.5, 0, 0.25], ["Al", "8j", 0.1166, 0.868, 0]], "relaxed_in": "r²SCAN", "starting_structure": "a calculated one from the Alexandria database"}, "values": {"filled_shells": {"La 5d": {"electrons_per_atom": 2.1, "centre_eV": -2.88, "lower_mark_eV": -7.4, "upper_mark_eV": -0.6}, "La 4f": {"electrons_per_atom": 0.2, "centre_eV": -1.49, "lower_mark_eV": -4.7, "upper_mark_eV": -0.2}, "Ga 4s": {"electrons_per_atom": 1.0, "centre_eV": -6.98, "lower_mark_eV": -10.0, "upper_mark_eV": -2.3}, "Ga 4p": {"electrons_per_atom": 2.1, "centre_eV": -3.6, "lower_mark_eV": -8.0, "upper_mark_eV": -1.1}, "Al 3p": {"electrons_per_atom": 2.0, "centre_eV": -3.93, "lower_mark_eV": -8.6, "upper_mark_eV": -1.1}}, "states_at_the_fermi_level_per_eV_per_atom": 0.34, "mean_states_per_eV_per_atom_in_ranges_from_the_fermi_level": {"−1.5 to 0 eV": 0.28, "−0.3 to 0 eV": 0.28, "0 to 0.3 eV": 0.49, "0 to 1.5 eV": 0.73}, "shares_at_the_fermi_level_percent": {"La 5d": 31, "Ga 4p": 27, "Al 3p": 15, "Ga 4s": 10, "La 4f": 8, "the rest": 8}, "states_at_the_fermi_level_per_eV_per_atom_of_its_element": {"La 5d": 0.53, "La 4f": 0.14, "Ga 4s": 0.071, "Ga 4p": 0.18, "Al 3p": 0.17}}, "ground_state": {"method": "r²SCAN", "program": "our DFT code", "energy_above_hull_meV_per_atom": 37, "magnetic_order": "none"}, "notes_on_the_results": {"notes": ["Within 1.5 eV of the Fermi level the density of states, per eV and atom and averaged over about 0.1 eV, is highest (1.48) at the upper end of that range. Within 1.5 eV of the Fermi level it is lowest (0.25) at −0.90 eV."]}, "run_times": {"this_property": ["Our DFT code, r²SCAN single point with density of states (20 atoms, 7×7×7 k-mesh, 12×12×12 k-mesh for the density of states): 1.8 min on 16 vCPUs (AMD EPYC)."]}}